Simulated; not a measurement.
{"formula": "Ti4Zn5Al2", "space_group": "P2/m", "property": "relaxed structure and formation energy", "method": {"name": "r²SCAN", "program": "our DFT code", "known_error": "On alloys and other crystals with few anions or none in our tests, it missed measured formation enthalpies by 0.05 eV per atom and volumes by 1.5% on average. Its competing phases and elements may have used any of our builds. Put on one zero, their energies agreed within 0.13 meV per atom in nine of ten, but about one magnetic run in fifty ended in another state."}, "notes": ["A learned potential took the relaxation's first steps, and DFT finished it. No distortion of lower symmetry was looked for, except any that an order of spins or orbitals brings, so the crystal may be unstable against one.", "The hull is built from a list of measured and predicted phases of these elements, in the same method. Most of those were relaxed by a learned potential and then loosely by DFT, which in a few left the potential's cell as it was.", "In our tests the cohesive energies of 22 transition metals missed by 0.4 eV per atom on average, and a compound carries its elements' errors in proportion.", "The states at the Fermi level are averaged over about 0.1 eV.", "A label such as Ti1 counts that element's sites, in the structure's order.", "The formation energy is relative to ω-Ti (lower in r²SCAN than its usual form), hcp Zn and fcc Al.", "Our list of phases has no other structure of this formula, so none was compared.", "r²SCAN can give a metal moments that are too large, or that the real one lacks, and can choose the wrong order."], "caution": "Some of these results are doubtful; see the notes after them.", "values": {"formation_energy_eV_per_atom": -0.238, "energy_above_hull_meV_per_atom": 107, "cohesive_energy_eV_per_atom": 3.26, "band_gap_eV": 0.0, "states_at_fermi_level_per_eV_per_atom": 0.45, "unenhanced_sommerfeld_coefficient_mJ_per_K2_per_mol_of_atoms": 1.05, "density_g_per_cm3": 5.53, "volume_Å3_per_atom": 15.63, "magnetic_order": "antiferromagnetic", "kind_of_order_is_decided_in_this_method": false, "net_moment_μB_per_formula_unit": 0.0, "dimensions_of_bonding": 3, "is_polar": false, "nearest_neighbours_Å": {"Zn–Al": 2.53, "Zn–Zn": 2.57, "Ti–Ti": 2.72}, "neighbours": {"Ti1": "3 Ti (1 at 2.76 and 2 at 2.86 Å), 6 Zn (2 at 2.81, 2 at 2.85 and 2 at 2.91 Å) and 4 Al (2 at 2.85 and 2 at 2.86 Å)", "Ti2": "3 Ti (1 at 2.72 and 2 at 2.86 Å), 2 Al at 2.79 Å and 8 Zn at 2.80 to 2.97 Å", "Zn1": "6 Zn (4 at 2.57 and 2 at 2.86 Å) and 4 Ti at 2.87 Å", "Zn2": "1 Al at 2.55 Å, 4 Zn (1 at 2.57, 1 at 2.62 and 2 at 2.86 Å) and 6 Ti (2 at 2.81, 2 at 2.85 and 2 at 2.97 Å)", "Zn3": "1 Al at 2.53 Å, 4 Zn (1 at 2.57, 1 at 2.62 and 2 at 2.86 Å) and 6 Ti (2 at 2.80, 2 at 2.81 and 2 at 2.91 Å)", "Al": "2 Zn at 2.53 and 2.55 Å, 3 Al (1 at 2.54 and 2 at 2.86 Å) and 6 Ti (2 at 2.79, 2 at 2.85 and 2 at 2.86 Å)"}, "lowest_mixture_of_other_formulas": [{"formula": "TiZn2", "space_group": "P6_3/mmc", "share_of_atoms": 0.6, "formation_energy_eV_per_atom": -0.29, "structure_is_from": "the Materials Project"}, {"formula": "TiAl", "space_group": "P4/mmm", "share_of_atoms": 0.255, "formation_energy_eV_per_atom": -0.444, "structure_is_from": "the Materials Project"}, {"formula": "Ti2Zn3Al3", "space_group": "Pmmm", "share_of_atoms": 0.145, "formation_energy_eV_per_atom": -0.397, "structure_is_from": "OQMD"}], "energy_above_that_mixture_meV_per_atom": 107}, "structure": {"cell": {"a": 6.746, "b": 2.858, "c": 8.937, "beta": 93.72}, "sites": [["Ti", "2m", 0.1977, 0, 0.5514], ["Ti", "2m", 0.3541, 0, 0.0979], ["Zn", "1b", 0, 0.5, 0], ["Zn", "2n", 0.0746, 0.5, 0.2855], ["Zn", "2n", 0.2932, 0.5, 0.8301], ["Al", "2n", 0.4463, 0.5, 0.3614]], "relaxed_in": "r²SCAN", "before_relaxation": {"source": "a calculated one from the Alexandria database", "space_group": "P2/m", "cell": {"a": 6.803, "b": 2.858, "c": 8.983, "beta": 93.88}, "sites": [["Ti", "2m", 0.2083, 0, 0.5531], ["Ti", "2m", 0.3518, 0, 0.106], ["Zn", "1b", 0, 0.5, 0], ["Zn", "2n", 0.0707, 0.5, 0.2893], ["Zn", "2n", 0.2967, 0.5, 0.8332], ["Al", "2n", 0.4443, 0.5, 0.3619]]}}, "repeats": [{"of": "relaxation and ground state", "report": ["VASP relaxed Ti₄Zn₅Al₂ again in r²SCAN, from our DFT code's structure but with its own starting spins, with VASP's own PAW files and energies of the elements. Our DFT code's values are in brackets.", "It has space group P2/m, with a = 6.752 Å (6.746 Å), b = 2.856 Å (2.858 Å), c = 8.955 Å (8.937 Å), β = 93.86° (93.72°), and no atom shifted by more than 0.021 Å within the cell.", "Formation energy: −0.243 eV per atom (−0.238).", "Volume: 15.66 Å³ per atom (15.63).", "Gap: 0.00 eV (0.00).", "Net moment: 0.09 μB per formula unit (0.00).", "Largest site moment: 0.77 μB (0.76).", "Magnetism: ferrimagnetic, with a net moment of 0.09 μB per formula unit (μ₀M = 0.006 T). Spins are parallel out to 3.97 Å, and opposed in all of the Ti1–Ti2 pairs at 4.21 Å and in all at 4.25 Å. The moments within atomic spheres, whose radii are about 0.4 of each atom's shortest bond and so grow with it, are Ti1 −0.74, Ti2 0.77 μB.", "This is the lowest state found from 33 collinear starts. On the structure relaxed from parallel spins, rougher runs with fewer k-points give the states these energies in meV per Ti, by the share of pairs that are opposed: this order (none of Ti1–Ti1 at 2.75 Å, none at 2.86 Å, all of Ti1–Ti2 at 4.21 Å and all at 4.25 Å), 0; none of Ti1–Ti1 at 2.75 Å, none at 2.86 Å, all of Ti1–Ti2 at 4.21 Å and none at 4.25 Å, +5.6; none of Ti1–Ti1 at 2.75 Å, none at 2.86 Å, none of Ti1–Ti2 at 4.21 Å and all at 4.25 Å, +8.9; all of Ti1–Ti1 at 2.75 Å, none at 2.86 Å, all of Ti1–Ti2 at 4.21 Å and none at 4.25 Å (0.3 to 0.8 μB on Ti), +19.5. Some spins of a parallel start turned over by themselves, so there is no relaxed parallel state to compare with. The list leaves out further states, from +9.8 up."], "run_times": {"this_calculation": ["The learned potential PET-OMat, finite-difference Hessian to precondition DFT's relaxation, 3 runs: from 9 s (11 atoms) to 15 s (22 atoms) on 4 vCPUs, summing to 34 s."]}}], "notes_on_the_results": {"notes": ["The magnetic order is undecided, since the lowest states are too close to rank with confidence."]}, "run_times": {"relaxation_and_ground_state": ["The learned potential PET-MAD, first guess at the structure, which DFT may not use (11 atoms): 9 s on 4 vCPUs (Intel Xeon).", "Our DFT code, r²SCAN single point (11 atoms, 60 k-points, spin-polarised): 4.3 min on 4 vCPUs (Intel Xeon).", "Our DFT code, r²SCAN relaxation, 3 runs (spin-polarised): from 17 s (11 atoms, 216 k-points, 6 steps) to 54 s (22 atoms, 120 k-points, 8 steps) on 16 vCPUs, summing to 1.7 min.", "Our DFT code, r²SCAN single point (11 atoms, 252 k-points, light settings): 32 s on 4 vCPUs (Intel Xeon).", "Our DFT code, r²SCAN single point, 44 runs (spin-polarised): from 7 s (11 atoms, 252 k-points, light settings) to 96 s (11 atoms, 576 k-points) on 16 vCPUs, summing to 18 min.", "Our DFT code, r²SCAN single point with band energies (22 atoms, 288 k-points, bands at 205 k-points, spin-polarised): 3.6 min on 16 vCPUs (Intel Xeon).", "Together these used 6.6 vCPU-hours."]}}